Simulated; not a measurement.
{"formula": "ScIrZn4", "space_group": "F-43m", "property": "elastic stiffness", "method": {"name": "r²SCAN, from the stresses under strains of about 1% with the atoms relaxed, at 0 K", "program": "dft", "known_error": "In our tests of r²SCAN on semiconductors and insulators without moments, the bulk modulus was typically 6% from the measured one (167 crystals), and the shear modulus 4%, mostly too high (57)."}, "notes": ["The constants are the independent ones, in Voigt's notation.", "The first three moduli are a polycrystal's, as Hill's means of Reuss's and Voigt's bounds, and they give the sound speeds and the Debye temperature. The hydrostatic bulk modulus is a single crystal's, in the limit of zero pressure. The minimum conductivity is Cahill's estimate of what vibrations alone would carry in the same solid fully disordered, at high temperature, and isn't the crystal's.", "An elastically stable crystal can still have unstable vibrations.", "The values leave out spin–orbit coupling.", "The remaining notes are on the crystal's structure and ground state.", "In an intermetallic compound, boride, carbide or silicide of a transition metal, the gap in r²SCAN can be too wide as well as too narrow."], "structure": {"cell": {"a": 6.985}, "sites": [["Sc", "4a", 0, 0, 0], ["Ir", "4c", 0.25, 0.25, 0.25], ["Zn", "16e", 0.6245, 0.6245, 0.6245]], "relaxed_in": "r²SCAN", "starting_structure": "a calculated one from the Alexandria database"}, "values": {"bulk_modulus_GPa": 148, "shear_modulus_GPa": 92.4, "young_modulus_GPa": 229, "poisson_ratio": 0.24, "elastically_stable": true, "elastic_constants_GPa": {"C11": 278, "C12": 82.7, "C44": 89.1}, "density_g_per_cm3": 9.72, "hydrostatic_bulk_modulus_GPa": 148, "bulk_modulus_bounds_GPa": [148, 148], "shear_modulus_bounds_GPa": [92.3, 92.5], "universal_anisotropy_index": 0.01, "bulk_over_shear_modulus": 1.6, "young_moduli_along_x_y_z_GPa": [240, 240, 240], "linear_compressibilities_along_x_y_z_per_TPa": [2.26, 2.26, 2.26], "longitudinal_sound_speed_km_per_s": 5.28, "transverse_sound_speed_km_per_s": 3.08, "mean_sound_speed_km_per_s": 3.42, "debye_temperature_K": 420, "minimum_lattice_thermal_conductivity_W_per_m_K": 1.1}, "ground_state": {"method": "r²SCAN", "program": "dft", "energy_above_hull_meV_per_atom": 0, "magnetic_order": "none"}, "run_times": {"this_property": ["r²SCAN relaxation in a fixed cell for the elastic constants, 2 runs (6 atoms, 6×6×6 k-mesh, 3 steps): 16 to 17 s each on 4 vCPUs (AMD EPYC)."]}}